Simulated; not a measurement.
{"material": "amorphous Zr₀.₇Tm₀.₃O₁.₈₅ on 4H-SiC", "family": "amorphous insulators on GaN and silicon carbide", "design": {"channel": "4H-SiC", "host": "Zr", "guest": "Tm", "share": 0.3, "nitrogen": 0}, "what": "one cell of amorphous Zr₀.₇Tm₀.₃O₁.₈₅", "formula": "Tm10Zr24O63", "method": "Quenched from the melt with the learned potential PET-MAD, which also gave the vibrations, and relaxed with its cell in r²SCAN (our DFT code). The gap with vibrations is from one snapshot, so its difference from the gap at rest is noisy. A gap is at Γ. It passes over one filled level for every 20 anions, and up to as many empty ones that are spread over fewer than ten atoms. The optical permittivity is from r²SCAN in VASP.", "check_against_measurements": {"summary": "Barriers for holes were compared with 18 photoemission values from three groups, mostly of simple oxides on GaN. A change of insulator within one group's values was 0.63 eV off, against 1.03 eV for predicting no change, but among the metal oxides alone it was hardly better than predicting no change. Barriers for electrons failed the same check (1.6 eV off, no better than no change), and oxynitrides, the interface's own dipole and the other properties are unchecked.", "properties": {"barrier for holes": {"bar": "missed, with an error in a change of 0.63 eV, where 0.5 was allowed and predicting no change gives 1.03", "least_change_taken_as_resolved": "0.65 eV"}}, "failed": {"barrier for electrons": "an error in a change of 1.63 eV, against a bar of 0.50 and 1.60 for predicting no change"}}, "known_limit": "Against 12 measured cases on GaN and SiC, ten of this method's conduction edges were within about 0.8 eV, as often high as low. MgO's was about 3 eV too low, and that of an oxide of Al and Ti 1.5 eV too high. So a change in the barrier for electrons between insulators was no better than predicting none. Where our DFT code holds a lanthanide's 4f shell in the core, it uses pslibrary's PAW files with an added f projector. That projector was set by agreement with VASP, so a repeat in VASP isn't wholly independent.", "caveats": ["The learned potential treated Tm as Lu. DFT has Tm with its 4f shell in the core, so the edges leave out any 4f levels.", "By our own rule, a cell is partly crystallised if its cations' strongest Bragg peak is over half a perfect crystal's. Glassy ones have 0.15 to 0.4 of it, and some lie between.", "The hybrid's gaps of these glasses can miss those of real films by about 2 eV either way. Silica's is 9.9 eV against a measured 8.9 (Afanas'ev and Stesmans, 2000), and MgO's barriers on GaN are 2.3 eV for holes and 0.1 for electrons, against a measured 1.2 and 2.8 (Supardan and colleagues, 2019)."], "quench_ps": 13.8, "partly_crystallised": false, "density_g_cm3": 6.015, "optical_permittivity_zz": 4.155, "gap_ev": {"r2scan": 4.438, "hse06": 5.502, "dielectric_dependent_pbe0": 6.178, "dielectric_dependent_pbe0_with_vibrations": 5.91}, "cations": {"Tm": {"anions_around": 6.5, "median_bond_angstrom": 2.235}, "Zr": {"anions_around": 6.042, "median_bond_angstrom": 2.114}}, "largest_force_left_ev_angstrom": 0.019, "structure_from_learned_potential": {"lattice_angstrom": [[10.974, 0.0, 0.0], [0.0, 10.974, 0.0], [0.0, 0.0, 10.974]], "sites_fractional": [["Zr", 0.6077, 0.0337, 0.5095], ["O", 0.8603, 0.881, 0.9728], ["Zr", 0.8018, 0.3722, 0.5983], ["O", 0.5897, 0.3964, 0.3371], ["O", 0.7424, 0.7082, 0.8453], ["O", 0.6525, 0.1886, 0.6135], ["Tm", 0.1308, 0.4471, 0.7532], ["Tm", 0.3266, 0.3744, 0.0419], ["Zr", 0.1442, 0.1972, 0.4596], ["Zr", 0.5417, 0.4277, 0.7867], ["Zr", 0.5697, 0.5939, 0.5453], ["Zr", 0.5816, 0.0063, 0.0318], ["Zr", 0.9462, 0.3239, 0.2896], ["O", 0.44, 0.0747, 0.6269], ["O", 0.2642, 0.0708, 0.3693], ["O", 0.2079, 0.3124, 0.891], ["O", 0.3821, 0.4917, 0.1823], ["O", 0.434, 0.296, 0.7183], ["Tm", 0.2742, 0.1745, 0.7442], ["O", 0.8984, 0.22, 0.5814], ["O", 0.6495, 0.7149, 0.4245], ["O", 0.1708, 0.7952, 0.1723], ["O", 0.7308, 0.6461, 0.2195], ["O", 0.1536, 0.8368, 0.5027], ["Zr", 0.0301, 0.8852, 0.0686], ["O", 0.0182, 0.1574, 0.3325], ["Zr", 0.2964, 0.6572, 0.1561], ["O", 0.6986, 0.1196, 0.1079], ["O", 0.4294, 0.4915, 0.9105], ["Zr", 0.6196, 0.2475, 0.2292], ["O", 0.0882, 0.3731, 0.4055], ["O", 0.7426, 0.4351, 0.7866], ["O", 0.2058, 0.6265, 0.3282], ["O", 0.9619, 0.3358, 0.0897], ["O", 0.3013, 0.3021, 0.4606], ["Zr", 0.5585, 0.1422, 0.7693], ["O", 0.9514, 0.5165, 0.2458], ["O", 0.3506, 0.7637, 0.9898], ["O", 0.1343, 0.2753, 0.655], ["O", 0.61, 0.4213, 0.5962], ["Zr", 0.9905, 0.1565, 0.721], ["O", 0.7934, 0.2183, 0.2928], ["O", 0.1881, 0.5322, 0.0635], ["O", 0.9344, 0.7142, 0.4201], ["Tm", 0.8429, 0.0384, 0.2377], ["O", 0.9702, 0.0659, 0.0806], ["O", 0.9486, 0.4536, 0.6728], ["Tm", 0.7989, 0.8004, 0.5358], ["O", 0.7324, 0.9509, 0.3982], ["O", 0.4618, 0.9691, 0.1729], ["Zr", 0.8242, 0.5841, 0.3621], ["O", 0.1111, 0.8469, 0.901], ["O", 0.4822, 0.9074, 0.4395], ["O", 0.2055, 0.2422, 0.1376], ["O", 0.6101, 0.2822, 0.8861], ["O", 0.6774, 0.3795, 0.1076], ["O", 0.4645, 0.7087, 0.2331], ["Zr", 0.3195, 0.098, 0.1951], ["O", 0.6073, 0.6209, 0.0251], ["O", 0.5238, 0.6153, 0.7158], ["O", 0.9792, 0.8984, 0.2568], ["O", 0.21, 0.0151, 0.0651], ["Zr", 0.8721, 0.5899, 0.7805], ["O", 0.609, 0.8533, 0.9377], ["Zr", 0.7822, 0.3451, 0.9601], ["Zr", 0.0833, 0.189, 0.0066], ["Zr", 0.2392, 0.4865, 0.45], ["O", 0.7676, 0.5942, 0.5695], ["Tm", 0.0839, 0.8689, 0.7008], ["Zr", 0.2811, 0.9162, 0.9141], ["O", 0.916, 0.758, 0.6942], ["Tm", 0.3126, 0.9518, 0.5332], ["O", 0.6932, 0.8835, 0.1563], ["Tm", 0.4903, 0.3096, 0.4903], ["O", 0.1315, 0.0893, 0.8484], ["Tm", 0.5687, 0.5319, 0.1923], ["O", 0.2844, 0.8933, 0.7318], ["O", 0.2041, 0.5434, 0.6092], ["Zr", 0.7764, 0.8953, 0.8109], ["O", 0.1514, 0.062, 0.6017], ["O", 0.4248, 0.5174, 0.4699], ["O", 0.4484, 0.2195, 0.1355], ["O", 0.8331, 0.4108, 0.4211], ["O", 0.4291, 0.0573, 0.8952], ["O", 0.0337, 0.5716, 0.8675], ["Zr", 0.756, 0.7301, 0.046], ["O", 0.9235, 0.9867, 0.7225], ["O", 0.546, 0.1542, 0.3799], ["O", 0.836, 0.5211, 0.9741], ["Zr", 0.5739, 0.8364, 0.2925], ["Zr", 0.005, 0.5364, 0.0616], ["Tm", 0.5039, 0.6942, 0.8923], ["O", 0.9295, 0.2451, 0.8716], ["O", 0.6887, 0.0548, 0.8601], ["O", 0.9469, 0.7079, 0.0881], ["O", 0.676, 0.9078, 0.6443], ["Zr", 0.0897, 0.7795, 0.3454]]}, "structure_after_r2scan": {"lattice_angstrom": [[10.919, -0.045, 0.2], [-0.045, 11.58, 0.34], [0.2, 0.34, 10.683]], "sites_fractional": [["Zr", 0.6093, 0.0215, 0.5144], ["O", 0.8472, 0.8761, 0.9848], ["Zr", 0.8089, 0.3917, 0.5997], ["O", 0.5819, 0.3612, 0.3323], ["O", 0.7399, 0.704, 0.8516], ["O", 0.6454, 0.1614, 0.6152], ["Tm", 0.1309, 0.4473, 0.7347], ["Tm", 0.3128, 0.3802, 0.0503], ["Zr", 0.1542, 0.209, 0.4538], ["Zr", 0.5478, 0.4172, 0.7933], ["Zr", 0.5766, 0.5871, 0.5393], ["Zr", 0.5922, 0.9808, 0.04], ["Zr", 0.9561, 0.3301, 0.2776], ["O", 0.4241, 0.0932, 0.6321], ["O", 0.2639, 0.0861, 0.3649], ["O", 0.2061, 0.3222, 0.8857], ["O", 0.3543, 0.4852, 0.2086], ["O", 0.4409, 0.2906, 0.7355], ["Tm", 0.2687, 0.1894, 0.7388], ["O", 0.8816, 0.2393, 0.5959], ["O", 0.6209, 0.74, 0.443], ["O", 0.168, 0.7937, 0.1616], ["O", 0.7254, 0.617, 0.2444], ["O", 0.1567, 0.8495, 0.5078], ["Zr", 0.0156, 0.8916, 0.0711], ["O", 0.0116, 0.1682, 0.3444], ["Zr", 0.2857, 0.6577, 0.1514], ["O", 0.6912, 0.0853, 0.1383], ["O", 0.4449, 0.4796, 0.9269], ["Zr", 0.6169, 0.2351, 0.2161], ["O", 0.1132, 0.3719, 0.3809], ["O", 0.7468, 0.4538, 0.7871], ["O", 0.1987, 0.6335, 0.333], ["O", 0.9674, 0.3517, 0.074], ["O", 0.3182, 0.3012, 0.4687], ["Zr", 0.5572, 0.1404, 0.7837], ["O", 0.9791, 0.511, 0.236], ["O", 0.3539, 0.7554, 0.9801], ["O", 0.1244, 0.2796, 0.6464], ["O", 0.6154, 0.4113, 0.594], ["Zr", 0.9811, 0.1561, 0.7201], ["O", 0.8031, 0.237, 0.2585], ["O", 0.1931, 0.5408, 0.0494], ["O", 0.9419, 0.7185, 0.4145], ["Tm", 0.8627, 0.0591, 0.2604], ["O", 0.9668, 0.0688, 0.0786], ["O", 0.9536, 0.4791, 0.6582], ["Tm", 0.7912, 0.8003, 0.5199], ["O", 0.7532, 0.963, 0.4131], ["O", 0.4488, 0.9632, 0.1767], ["Zr", 0.8585, 0.5798, 0.3529], ["O", 0.1062, 0.8583, 0.9067], ["O", 0.4706, 0.9178, 0.4513], ["O", 0.1934, 0.2362, 0.1349], ["O", 0.637, 0.2739, 0.8726], ["O", 0.6669, 0.3758, 0.0923], ["O", 0.4429, 0.7014, 0.2381], ["Zr", 0.3155, 0.0988, 0.1817], ["O", 0.5969, 0.6187, 0.0496], ["O", 0.5247, 0.5956, 0.7152], ["O", 0.9883, 0.9073, 0.2635], ["O", 0.2107, 0.0128, 0.0629], ["Zr", 0.8756, 0.6025, 0.7747], ["O", 0.6079, 0.8385, 0.94], ["Zr", 0.793, 0.3601, 0.9591], ["Zr", 0.0732, 0.1987, 0.9992], ["Zr", 0.2693, 0.4777, 0.417], ["O", 0.7701, 0.5921, 0.5446], ["Tm", 0.0769, 0.8837, 0.7046], ["Zr", 0.2858, 0.9109, 0.9231], ["O", 0.9086, 0.7701, 0.6885], ["Tm", 0.3061, 0.9726, 0.5391], ["O", 0.6678, 0.848, 0.17], ["Tm", 0.5067, 0.2782, 0.5034], ["O", 0.1229, 0.1071, 0.8485], ["Tm", 0.5508, 0.5175, 0.2219], ["O", 0.2778, 0.9086, 0.737], ["O", 0.2398, 0.5168, 0.5882], ["Zr", 0.7693, 0.8881, 0.8111], ["O", 0.1376, 0.0733, 0.6018], ["O", 0.4559, 0.5293, 0.4275], ["O", 0.4406, 0.2251, 0.1297], ["O", 0.8449, 0.4108, 0.412], ["O", 0.4358, 0.0417, 0.9113], ["O", 0.0417, 0.5827, 0.8476], ["Zr", 0.7468, 0.7195, 0.0595], ["O", 0.9177, 0.992, 0.732], ["O", 0.5579, 0.1399, 0.3798], ["O", 0.8408, 0.5323, 0.9725], ["Zr", 0.532, 0.83, 0.2998], ["Zr", 0.0095, 0.5528, 0.0476], ["Tm", 0.5153, 0.6803, 0.8914], ["O", 0.9269, 0.2514, 0.8684], ["O", 0.6844, 0.0406, 0.8667], ["O", 0.9405, 0.7065, 0.0984], ["O", 0.6728, 0.8935, 0.6491], ["Zr", 0.1006, 0.7876, 0.3507]]}, "run_times": ["r²SCAN and HSE06 on the channel's crystal in our DFT code (8 atoms): 8 s on 16 vCPUs (Intel Xeon).", "melt, quench and vibrations of the glass with PET-MAD, 6 runs (97 atoms): 1,408 to 1,802 s each on 4 vCPUs (AMD EPYC).", "r²SCAN relaxation of the glass in our DFT code, 6 runs (97 atoms): 163 to 649 s each on 16 vCPUs (Intel Xeon).", "levels of the glass in our DFT code, once with HSE06 and twice with dielectric-dependent PBE0, 6 runs (97 atoms): 340 to 589 s each on 16 vCPUs (Intel Xeon).", "melt and quench of the insulator on the channel with PET-MAD, 10 runs (274 atoms): 843 to 2,779 s each on 16 vCPUs (AMD EPYC, Intel Xeon).", "r²SCAN relaxation of the stack in our DFT code, 10 runs (370 atoms): 366 to 692 s each on 16 vCPUs (Intel Xeon)."]}